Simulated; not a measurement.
{"material": "amorphous W₆₄Mo₃₆", "family": "amorphous metals", "design": {"base": "W", "second": "Mo", "second_percent": 36, "third": null, "third_percent": 0, "fourth": null, "fourth_percent": 0}, "nominal_atomic_percent": {"Mo": 36.0, "W": 64.0}, "method": "One cell of this glass, which learned potentials quenched from the melt and DFT then relaxed. One cell's values scatter about the glass's. So fast a quench leaves more disorder than a real glass has, and the composition may really crystallise or unmix. VASP then calculated the cells in r²SCAN at one k-point, without spin. A cell counts as relaxed if no force is over 0.15 eV/Å. For the moduli, our DFT code relaxed the atoms of this cell further, to a tolerance of 0.01 eV/Å, in r²SCAN at one k-point, at VASP's volume and with spin treated as in VASP. No atom moved by more than 0.02 Å. Our DFT code then relaxed the atoms again under each of six strains, at ±1%. A cell gives no moduli if an atom then moves by over 0.15 Å. One k-point is coarse for a metal, so a finer mesh could move the moduli either way. The moduli are Voigt's averages, an upper bound. Neighbours are counted within the mean of their solid-angle shells, and their means are over the atoms. The mean bond length averages each kind of bond's median. The formation energy is from the elements' crystals and molecules, whose runs had their own cutoff and k-meshes, with no correction.", "check_against_measurements": {"summary": "Against measurements on amorphous metals, this method's mean error, and its root-mean-square error in a change, were: density 3% high and 9% (31 cases); Young's modulus 9% low and 17% (58 cases, and 2 with no value). Over amorphous materials of all sorts, they were 1% high and 2% for 50 bond lengths, and 1% high and 13% for 53 coordination numbers. No formation energy or thermal conductivity was compared. Magnetisations were compared almost only for alloys rich in Fe, Co and Ni. The spins start parallel, so a dilute alloy can keep a moment here and really be no ferromagnet, as Co₄₅Y₅₅ did, with 0.12 T. Moduli for which DFT relaxed the atoms under strain, as here, weren't compared with measurements. In those that were, a learned potential proposed how the atoms shift, which relaxes them less fully, and so gives stiffer values. So this record's method is probably further below measured moduli, on average, than that comparison shows.", "properties": {"density": {"bar": "missed, with an error in a change of 9%, against a bar of 5.5% and 80% for predicting no change", "least_change_taken_as_resolved": "10%"}, "Young's modulus": {"bar": "unchecked", "least_change_taken_as_resolved": "22%"}}}, "atoms_in_the_cell": {"Mo": 36, "W": 64}, "density_g_per_cm3": 15.427, "youngs_modulus_gpa": 168.412, "mean_coordination": 12.88, "mean_bond_length_angstrom": 2.886, "formation_energy_ev_per_atom": 0.409, "bulk_modulus_gpa": 264.95, "shear_modulus_gpa": 60.403, "failures": [], "structure_from_the_learned_potential": {"cubic_cell_side_angstrom": 11.78, "positions_angstrom": {"Mo": [[10.052, 7.694, 4.403], [4.347, 0.207, 10.093], [1.477, 3.441, 11.016], [0.206, 1.893, 1.317], [0.71, 2.511, 8.738], [7.414, 5.777, 4.544], [1.571, 8.215, 4.68], [3.483, 10.527, 0.537], [9.539, 1.856, 3.627], [1.632, 11.529, 1.976], [6.313, 2.55, 0.883], [5.892, 2.298, 9.994], [8.152, 3.725, 8.625], [7.684, 0.677, 2.214], [6.057, 5.312, 8.893], [7.457, 4.193, 11.125], [9.162, 3.477, 5.73], [7.045, 1.05, 5.034], [6.975, 11.257, 9.499], [4.339, 7.539, 8.624], [9.918, 10.28, 10.885], [5.878, 0.08, 0.287], [10.252, 3.608, 10.518], [4.154, 4.274, 7.196], [1.441, 7.587, 9.312], [2.979, 5.439, 9.592], [0.193, 9.999, 9.118], [11.652, 3.618, 3.368], [7.802, 10.296, 0.912], [2.482, 2.024, 6.531], [4.445, 4.426, 11.507], [4.373, 3.501, 2.485], [11.682, 7.318, 6.985], [0.731, 9.439, 0.281], [1.63, 6.264, 0.247], [8.101, 8.408, 10.972]], "W": [[2.47, 8.353, 1.969], [11.297, 9.872, 5.84], [4.943, 0.813, 2.753], [2.148, 9.332, 7.237], [11.331, 4.727, 0.844], [4.854, 10.27, 8.092], [2.57, 0.122, 8.162], [7.073, 3.141, 3.577], [10.296, 11.68, 1.507], [0.02, 5.544, 9.745], [0.156, 0.23, 7.26], [10.1, 8.079, 8.897], [1.798, 11.13, 5.269], [6.776, 5.042, 1.821], [11.59, 0.468, 4.054], [5.371, 8.964, 1.438], [0.059, 9.671, 3.117], [2.779, 9.794, 9.856], [6.609, 3.767, 6.45], [8.987, 10.394, 3.846], [5.123, 1.346, 7.55], [8.372, 1.284, 10.895], [6.255, 10.334, 3.639], [6.98, 8.253, 8.262], [2.065, 3.996, 1.709], [9.434, 5.064, 3.181], [10.578, 4.683, 7.635], [4.706, 7.639, 3.82], [6.197, 6.686, 11.227], [10.922, 7.469, 11.317], [1.677, 0.481, 10.78], [2.786, 6.639, 6.256], [11.721, 2.606, 5.822], [6.981, 10.743, 6.529], [8.686, 6.066, 9.701], [3.331, 2.689, 9.318], [5.498, 9.381, 10.607], [9.476, 11.063, 8.448], [8.428, 6.192, 6.962], [7.488, 7.7, 2.416], [2.211, 6.026, 3.354], [4.388, 6.236, 1.659], [2.346, 3.985, 4.905], [3.415, 1.808, 0.508], [7.661, 1.415, 7.741], [11.643, 6.991, 2.362], [10.929, 0.911, 10.668], [11.712, 5.565, 5.097], [9.103, 9.025, 6.702], [4.358, 11.676, 5.54], [3.496, 10.236, 3.469], [2.295, 1.68, 3.533], [1.515, 4.682, 7.496], [9.008, 6.029, 0.642], [3.539, 7.753, 11.307], [9.556, 0.393, 5.937], [5.659, 6.524, 6.445], [4.698, 2.464, 4.988], [10.081, 1.997, 8.213], [7.182, 8.353, 5.127], [9.154, 2.992, 1.272], [4.567, 9.0, 5.947], [4.823, 5.071, 4.431], [9.813, 8.789, 1.564]]}}, "structure_relaxed_by_dft": {"cubic_cell_side_angstrom": 11.789, "positions_angstrom": {"Mo": [[10.092, 7.748, 4.395], [4.326, 0.224, 10.12], [1.482, 3.385, 11.021], [0.24, 1.908, 1.368], [0.701, 2.449, 8.744], [7.455, 5.771, 4.551], [1.532, 8.226, 4.642], [3.465, 10.519, 0.504], [9.581, 1.835, 3.684], [1.64, 11.518, 1.977], [6.301, 2.561, 0.878], [5.896, 2.237, 10.003], [8.042, 3.721, 8.63], [7.688, 0.664, 2.256], [5.895, 5.26, 8.895], [7.413, 4.24, 11.146], [9.098, 3.507, 5.747], [7.062, 1.034, 5.017], [6.947, 11.26, 9.501], [4.36, 7.625, 8.614], [10.044, 10.276, 10.956], [5.887, 0.003, 0.28], [10.181, 3.664, 10.515], [4.081, 4.162, 7.084], [1.453, 7.536, 9.225], [3.094, 5.406, 9.54], [0.189, 9.989, 9.112], [11.675, 3.607, 3.395], [7.856, 10.299, 0.94], [2.317, 1.885, 6.345], [4.412, 4.416, 11.49], [4.363, 3.559, 2.423], [11.671, 7.261, 6.962], [0.635, 9.461, 0.386], [1.616, 6.254, 0.186], [8.115, 8.477, 10.933]], "W": [[2.431, 8.318, 1.943], [11.346, 9.89, 5.867], [4.927, 0.824, 2.69], [2.117, 9.21, 7.272], [11.304, 4.706, 0.805], [4.838, 10.318, 8.074], [2.552, 0.094, 8.114], [7.054, 3.121, 3.549], [10.29, 11.706, 1.573], [0.077, 5.489, 9.76], [0.109, 0.201, 7.301], [10.108, 8.07, 8.91], [1.901, 10.954, 5.282], [6.801, 5.089, 1.823], [11.74, 0.529, 4.25], [5.368, 8.988, 1.434], [0.041, 9.757, 3.127], [2.74, 9.814, 9.876], [6.563, 3.754, 6.389], [9.038, 10.429, 3.896], [5.077, 1.394, 7.556], [8.333, 1.286, 10.978], [6.31, 10.351, 3.661], [6.944, 8.275, 8.24], [2.022, 4.051, 1.678], [9.441, 4.996, 3.157], [10.559, 4.696, 7.685], [4.722, 7.631, 3.792], [6.205, 6.689, 11.135], [10.937, 7.438, 11.301], [1.609, 0.459, 10.763], [2.804, 6.599, 6.213], [11.617, 2.689, 5.919], [7.025, 10.735, 6.555], [8.687, 6.084, 9.731], [3.311, 2.676, 9.26], [5.478, 9.38, 10.576], [9.465, 11.038, 8.515], [8.334, 6.175, 7.015], [7.474, 7.782, 2.477], [2.229, 6.044, 3.35], [4.404, 6.261, 1.591], [2.284, 3.994, 4.838], [3.345, 1.795, 0.519], [7.641, 1.395, 7.719], [11.644, 6.954, 2.374], [10.872, 0.965, 10.769], [11.692, 5.576, 5.094], [9.145, 8.963, 6.686], [4.443, 11.725, 5.485], [3.561, 10.194, 3.401], [2.344, 1.68, 3.429], [1.526, 4.607, 7.458], [9.005, 6.053, 0.668], [3.535, 7.762, 11.3], [9.554, 0.387, 5.998], [5.602, 6.524, 6.468], [4.671, 2.465, 4.927], [10.044, 1.991, 8.285], [7.167, 8.384, 5.164], [9.208, 2.915, 1.26], [4.539, 9.047, 5.916], [4.836, 5.079, 4.399], [9.796, 8.721, 1.602]]}}, "run_times": ["tight r²SCAN relaxation in our DFT code, 5 runs (100 atoms): 44 to 97 s each on 16 vCPUs (AMD EPYC, Intel Xeon).", "r²SCAN relaxations in our DFT code at a strain of each sign, 28 runs (100 atoms): 62 to 164 s each on 16 vCPUs (AMD EPYC, Intel Xeon)."]}